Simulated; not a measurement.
{"material": "Mo₃Si on AlN(10-10)", "family": "contacts to nitride semiconductors", "design": {"semiconductor": "AlN", "face": "(10-10)", "contact": "Mo3Si"}, "name": "Mo₃Si on AlN(10-10)", "semiconductor": "AlN", "semiconductor_face": "(10-10)", "contact": "Mo3Si", "contact_structure": "A15", "contact_space_group": "Pm-3n", "spin": "none, so any magnetic order is left out", "terminating_element": null, "segregated_element": null, "method": "Periodic cells of alternating semiconductor and contact, each with two interfaces and its own orientation of the contact, which takes the strain. The learned potential PET-MAD chose each cell's endings and arrangement. Our DFT code then relaxed all but the semiconductor's middle in r²SCAN (PAW, 480 eV). A barrier joins r²SCAN's Fermi level to the bulk's HSE06 band edges through the electrostatic potential in that middle, with spin–orbit coupling in the valence edge. It and the interface energy are means of the cell's two interfaces. The interface energy is against the bulk semiconductor and the strained contact, whose strain energy is the learned potential's, at the chemical potentials given, which are in the middle of any range that is left free, and against the pure element for any added atoms. That with no reservoir has each cell at the potentials that favour it least, of those that the two crystals allow. A relaxation has settled once its forces are under 0.12 eV/Å and the next step promises under 0.03 eV, or once they are under 0.35 eV/Å and two steps have gained under 0.03 eV.", "check_against_measurements": {"summary": "This method failed its comparison with measurements on such contacts. Against published electron barriers of 13 contacts on GaN and AlN, it was 1.16 eV off (root mean square), though studies of n-type and p-type layers differ by more than that among themselves. Within one study, the difference between two contacts was 1.00 eV off, which is worse than the 0.42 eV of predicting none. AlGaN₂, BN, most compounds and interface energies are unchecked. That comparison came before the search was made to favour stoichiometric faces, and a rerun of most of its cases was still worse than predicting none. The calculated gaps of GaN and AlN are 3.15 and 5.61 eV, against a measured 3.43 (Liu et al., MRS Proceedings) and 6.02 (Physical Review B 82, 075208, 2010). So these values are this method's, and aren't known to be a real contact's.", "properties": {}}, "notes": ["with one cell, the barrier is that of the arrangement found, and another search could give a different one", "every interface is clean and at 0 K; the search lets the outer 3 to 4 Å of each crystal mix, which for a reactive metal can take up most or all of the contact, as that may be only 11 Å thick", "the search is short and can miss the lowest arrangement, and the barriers have no image lowering or band bending", "the k-mesh is shifted to leave out the zone's centre, so states at a band's very edge aren't sampled; a negative barrier means that the Fermi level lies in the band, and its size is rough", "VASP supplied the band edges' small steps from the k-mesh to the true extrema, and the spin–orbit shift", "in choosing the cells, any more or less N than a stoichiometric face has was priced at whichever end of the semiconductor's range of chemical potentials favours it least"], "electron_barrier_eV": 2.74, "hole_barrier_eV": 2.87, "hse06_band_gap_eV": 5.61, "interface_energy_J_per_m2": 2.35, "interface_energy_with_no_reservoir_J_per_m2": 2.5, "values_are": "means over the cells", "cells_without_a_result": 0, "barrier_standard_error_eV": 0.27, "barrier_standard_error_is": "from the 0.27 eV by which such a contact's cells usually scatter", "chemical_potentials_against_the_elements_eV": {"Al": -1.63, "N": -1.63, "Mo": -0.22, "Si": -0.66}, "cells": [{"contact_face": "(100)", "contact_strains_percent": [1.8, -4.6], "area_angstrom2": 46.3, "formula": "Al54Mo38N54Si14", "electron_barrier_eV": 2.74, "hole_barrier_eV": 2.87, "interface_energy_J_per_m2": 2.35, "k_mesh": [6, 4, 1], "largest_force_eV_per_angstrom": 0.091, "relaxation_settled": true, "thickest_mixed_layer_angstrom": 0.0, "contact_atoms": 52, "contact_atoms_over_3.6_angstrom_from_the_semiconductors": 38, "structure_from_the_learned_potential": {"lattice_angstrom": [[0.0, 4.974, 0.0], [-9.318, 0.0, 0.0], [1.548, -2.47, 41.107]], "species": ["Mo", "Mo", "Si", "Mo", "Mo", "Si", "Mo", "Mo", "Si", "Si", "Mo", "Mo", "Mo", "Al", "N", "N", "Al", "Al", "N", "Al", "N", "N", "Al", "Al", "N", "N", "Al", "N", "Al", "N", "Al", "N", "N", "N", "Al", "Al", "Al", "Al", "N", "Al", "N", "Al", "N", "Al", "N", "Al", "N", "Al", "N", "Al", "N", "Al", "N", "Al", "N", "Al", "N", "Al", "N", "Al", "N", "Al", "N", "Al", "N", "Al", "N", "Al", "N", "Al", "N", "Al", "N", "Al", "N", "Al", "N", "Al", "N", "Al", "N", "Al", "N", "Al", "N", "Al", "N", "Al", "N", "Al", "N", "Al", "N", "Al", "N", "Al", "N", "Al", "Al", "Al", "N", "N", "N", "Al", "N", "Al", "N", "Al", "N", "Al", "N", "Al", "N", "N", "Al", "N", "Al", "Al", "N", "N", "Al", "Mo", "Mo", "Mo", "Si", "Si", "Mo", "Mo", "Si", "Mo", "Si", "Mo", "Mo", "Mo", "Mo", "Mo", "Si", "Si", "Mo", "Mo", "Mo", "Mo", "Mo", "Mo", "Mo", "Mo", "Si", "Si", "Mo", "Mo", "Mo", "Mo", "Si", "Si", "Mo", "Mo", "Mo", "Mo", "Mo", "Mo"], "cartesian_positions_angstrom": [[-5.881, 1.742, -15.715], [-5.884, 4.205, -15.708], [-3.558, 2.98, -15.652], [-1.189, 1.726, -15.673], [-1.2, 4.193, -15.644], [-8.193, 2.972, -15.601], [-3.47, 0.534, -14.282], [-8.185, 0.487, -14.216], [-5.789, 0.524, -13.474], [-1.218, 0.518, -13.34], [-6.721, 2.994, -13.323], [-2.618, 2.903, -13.275], [-0.032, 2.973, -13.209], [-3.107, 0.053, -11.301], [-3.087, 3.114, -11.259], [-6.24, 3.092, -11.228], [-9.309, 4.986, -11.132], [-6.23, 4.963, -11.127], [-9.314, 3.112, -11.119], [-4.658, 2.507, -10.388], [-4.64, 0.608, -10.346], [-1.574, 0.61, -10.306], [-1.563, 2.506, -10.302], [-7.76, 2.493, -10.293], [-7.767, 0.606, -10.286], [-4.657, 3.082, -8.576], [-4.646, 4.982, -8.519], [-1.561, 3.084, -8.521], [-1.566, 4.978, -8.493], [-7.763, 3.082, -8.513], [-7.766, 4.975, -8.472], [-6.2, 0.598, -7.632], [-3.112, 0.602, -7.623], [-0.008, 0.597, -7.621], [-3.117, 2.499, -7.625], [-6.199, 2.499, -7.626], [-0.004, 2.496, -7.612], [-6.208, 0.013, -5.822], [-6.208, 3.088, -5.841], [-3.108, 0.013, -5.819], [-3.109, 3.088, -5.84], [-0.002, 0.012, -5.814], [-0.001, 3.088, -5.833], [-7.765, 2.501, -4.931], [-7.765, 0.602, -4.931], [-4.659, 2.501, -4.931], [-4.659, 0.602, -4.931], [-1.553, 2.501, -4.931], [-1.553, 0.602, -4.931], [-4.659, 0.014, -3.138], [-4.659, 3.089, -3.138], [-1.553, 0.014, -3.138], [-1.553, 3.089, -3.138], [-7.765, 0.014, -3.138], [-7.765, 3.089, -3.138], [-6.212, 2.501, -2.242], [-6.212, 0.602, -2.242], [-3.106, 2.501, -2.242], [-3.106, 0.602, -2.242], [0.0, 2.501, -2.242], [0.0, 0.602, -2.242], [-3.106, 0.014, -0.448], [-3.106, 3.089, -0.448], [0.0, 0.014, -0.448], [0.0, 3.089, -0.448], [-6.212, 0.014, -0.448], [-6.212, 3.089, -0.448], [-4.659, 2.501, 0.448], [-4.659, 0.602, 0.448], [-1.553, 2.501, 0.448], [-1.553, 0.602, 0.448], [-7.765, 2.501, 0.448], [-7.765, 0.602, 0.448], [-1.553, 0.014, 2.242], [-1.553, 3.089, 2.242], [-7.765, 0.014, 2.242], [-7.765, 3.089, 2.242], [-4.659, 0.014, 2.242], [-4.659, 3.089, 2.242], [-3.106, 2.501, 3.138], [-3.106, 0.602, 3.138], [0.0, 2.501, 3.138], [0.0, 0.602, 3.138], [-6.212, 2.501, 3.138], [-6.212, 0.602, 3.138], [0.0, 0.014, 4.931], [0.0, 3.089, 4.931], [-6.212, 0.014, 4.931], [-6.212, 3.089, 4.931], [-3.106, 0.014, 4.931], [-3.106, 3.089, 4.931], [-1.554, 2.501, 5.819], [-1.556, 0.602, 5.84], [-7.767, 2.5, 5.814], [-7.766, 0.602, 5.833], [-4.655, 2.501, 5.821], [-4.656, 0.602, 5.84], [-7.767, 4.984, 7.612], [-4.645, 4.987, 7.626], [-1.562, 4.988, 7.625], [-7.771, 3.086, 7.621], [-1.557, 3.09, 7.623], [-4.645, 3.086, 7.632], [-6.211, 2.49, 8.472], [-6.208, 0.598, 8.512], [-0.011, 2.493, 8.492], [-0.006, 0.599, 8.52], [-3.09, 2.497, 8.519], [-3.103, 0.597, 8.575], [-6.204, 4.984, 10.292], [-6.211, 3.096, 10.285], [-0.008, 4.996, 10.301], [-0.017, 3.1, 10.306], [-3.084, 3.096, 10.346], [-3.102, 4.996, 10.388], [-7.758, 0.629, 11.119], [-4.674, 2.479, 11.127], [-7.752, 2.504, 11.133], [-4.684, 0.607, 11.229], [-1.531, 0.63, 11.258], [-1.55, 2.542, 11.3], [-7.796, 0.5, 13.206], [-1.062, 0.43, 13.274], [-5.173, 0.525, 13.325], [-8.981, 3.018, 13.341], [-4.238, 3.026, 13.476], [-6.632, 2.992, 14.214], [-1.918, 3.042, 14.28], [-6.64, 0.503, 15.603], [-8.967, 1.723, 15.643], [-2.008, 0.509, 15.651], [-8.954, 4.231, 15.671], [-4.332, 1.734, 15.71], [-4.329, 4.246, 15.715], [-1.98, 2.984, 16.839], [-6.636, 2.986, 16.797], [-8.965, 2.984, 18.095], [-4.313, 2.988, 18.117], [-3.148, 0.499, 18.121], [-7.806, 0.499, 18.094], [-0.818, 0.497, 18.095], [-5.481, 0.501, 18.111], [-1.976, 2.984, 19.319], [-6.645, 2.986, 19.318], [-8.969, 1.738, 20.554], [-4.312, 1.739, 20.554], [-1.978, 0.5, 20.554], [-6.644, 0.501, 20.555], [-8.969, 4.231, 20.554], [-4.313, 4.231, 20.554], [-1.977, 2.985, 21.786], [-6.647, 2.986, 21.788], [-8.966, 2.983, 23.011], [-4.315, 2.988, 22.99], [-3.149, 0.499, 22.987], [-7.808, 0.499, 23.015], [-0.82, 0.497, 23.013], [-5.482, 0.5, 22.998], [-1.982, 2.985, 24.265], [-6.637, 2.985, 24.31]]}, "structure_relaxed_in_r2scan": {"lattice_angstrom": [[0.0, 4.974, 0.0], [-9.318, 0.0, 0.0], [1.548, -2.508, 41.095]], "species": ["Mo", "Mo", "Si", "Mo", "Mo", "Si", "Mo", "Mo", "Si", "Si", "Mo", "Mo", "Mo", "Al", "N", "N", "Al", "Al", "N", "Al", "N", "N", "Al", "Al", "N", "N", "Al", "N", "Al", "N", "Al", "N", "N", "N", "Al", "Al", "Al", "Al", "N", "Al", "N", "Al", "N", "Al", "N", "Al", "N", "Al", "N", "Al", "N", "Al", "N", "Al", "N", "Al", "N", "Al", "N", "Al", "N", "Al", "N", "Al", "N", "Al", "N", "Al", "N", "Al", "N", "Al", "N", "Al", "N", "Al", "N", "Al", "N", "Al", "N", "Al", "N", "Al", "N", "Al", "N", "Al", "N", "Al", "N", "Al", "N", "Al", "N", "Al", "N", "Al", "Al", "Al", "N", "N", "N", "Al", "N", "Al", "N", "Al", "N", "Al", "N", "Al", "N", "N", "Al", "N", "Al", "Al", "N", "N", "Al", "Mo", "Mo", "Mo", "Si", "Si", "Mo", "Mo", "Si", "Mo", "Si", "Mo", "Mo", "Mo", "Mo", "Mo", "Si", "Si", "Mo", "Mo", "Mo", "Mo", "Mo", "Mo", "Mo", "Mo", "Si", "Si", "Mo", "Mo", "Mo", "Mo", "Si", "Si", "Mo", "Mo", "Mo", "Mo", "Mo", "Mo"], "cartesian_positions_angstrom": [[-5.87, 1.818, -15.676], [-5.868, 4.277, -15.668], [-3.547, 3.038, -15.626], [-1.19, 1.789, -15.675], [-1.195, 4.265, -15.65], [-8.199, 3.036, -15.565], [-3.473, 0.56, -14.25], [-8.156, 0.545, -14.2], [-5.77, 0.604, -13.442], [-1.194, 0.573, -13.359], [-6.711, 3.073, -13.328], [-2.599, 2.96, -13.249], [-0.092, 3.029, -13.175], [-3.127, 0.056, -11.328], [-3.084, 3.119, -11.23], [-6.231, 3.1, -11.192], [-9.316, 4.991, -11.14], [-6.23, 4.954, -11.124], [-9.303, 3.126, -11.078], [-4.656, 2.502, -10.387], [-4.647, 0.611, -10.328], [-1.584, 0.617, -10.311], [-1.562, 2.504, -10.309], [-7.75, 2.491, -10.299], [-7.771, 0.613, -10.279], [-4.654, 3.082, -8.554], [-4.646, 4.981, -8.532], [-1.561, 3.086, -8.508], [-1.569, 4.981, -8.52], [-7.758, 3.084, -8.498], [-7.768, 4.976, -8.49], [-6.202, 0.597, -7.626], [-3.111, 0.601, -7.618], [-0.01, 0.598, -7.62], [-3.114, 2.499, -7.63], [-6.198, 2.498, -7.63], [-0.004, 2.498, -7.621], [-6.208, 0.012, -5.831], [-6.208, 3.087, -5.83], [-3.107, 0.013, -5.829], [-3.109, 3.088, -5.829], [-0.003, 0.012, -5.827], [-0.001, 3.088, -5.824], [-7.765, 2.501, -4.931], [-7.765, 0.602, -4.931], [-4.659, 2.501, -4.931], [-4.659, 0.602, -4.931], [-1.553, 2.501, -4.931], [-1.553, 0.602, -4.931], [-4.659, 0.014, -3.138], [-4.659, 3.089, -3.138], [-1.553, 0.014, -3.138], [-1.553, 3.089, -3.138], [-7.765, 0.014, -3.138], [-7.765, 3.089, -3.138], [-6.212, 2.501, -2.242], [-6.212, 0.602, -2.242], [-3.106, 2.501, -2.242], [-3.106, 0.602, -2.242], [0.0, 2.501, -2.242], [0.0, 0.602, -2.242], [-3.106, 0.014, -0.448], [-3.106, 3.089, -0.448], [0.0, 0.014, -0.448], [0.0, 3.089, -0.448], [-6.212, 0.014, -0.448], [-6.212, 3.089, -0.448], [-4.659, 2.501, 0.448], [-4.659, 0.602, 0.448], [-1.553, 2.501, 0.448], [-1.553, 0.602, 0.448], [-7.765, 2.501, 0.448], [-7.765, 0.602, 0.448], [-1.553, 0.014, 2.242], [-1.553, 3.089, 2.242], [-7.765, 0.014, 2.242], [-7.765, 3.089, 2.242], [-4.659, 0.014, 2.242], [-4.659, 3.089, 2.242], [-3.106, 2.501, 3.138], [-3.106, 0.602, 3.138], [0.0, 2.501, 3.138], [0.0, 0.602, 3.138], [-6.212, 2.501, 3.138], [-6.212, 0.602, 3.138], [0.0, 0.014, 4.931], [0.0, 3.089, 4.931], [-6.212, 0.014, 4.931], [-6.212, 3.089, 4.931], [-3.106, 0.014, 4.931], [-3.106, 3.089, 4.931], [-1.554, 2.499, 5.829], [-1.556, 0.6, 5.83], [-7.768, 2.498, 5.827], [-7.765, 0.6, 5.824], [-4.656, 2.499, 5.831], [-4.655, 0.599, 5.83], [-7.769, 4.984, 7.622], [-4.645, 4.983, 7.631], [-1.562, 4.984, 7.63], [-7.775, 3.083, 7.62], [-1.558, 3.086, 7.618], [-4.649, 3.082, 7.626], [-6.216, 2.488, 8.491], [-6.206, 0.595, 8.499], [-0.016, 2.492, 8.521], [-0.008, 0.597, 8.509], [-3.093, 2.493, 8.533], [-3.102, 0.594, 8.556], [-6.197, 4.975, 10.3], [-6.219, 3.097, 10.28], [-0.011, 4.987, 10.31], [-0.031, 3.1, 10.313], [-3.095, 3.094, 10.329], [-3.104, 4.986, 10.388], [-7.752, 0.636, 11.08], [-4.678, 2.464, 11.125], [-7.763, 2.501, 11.142], [-4.679, 0.61, 11.194], [-1.533, 0.629, 11.231], [-1.574, 2.538, 11.33], [-7.858, 0.532, 13.176], [-1.049, 0.464, 13.251], [-5.162, 0.576, 13.329], [-8.962, 3.051, 13.362], [-4.22, 3.081, 13.445], [-6.606, 3.02, 14.203], [-1.924, 3.034, 14.252], [-6.65, 0.535, 15.567], [-8.964, 1.765, 15.653], [-1.998, 0.537, 15.629], [-8.959, 4.262, 15.678], [-4.319, 1.776, 15.67], [-4.321, 4.291, 15.68], [-1.971, 3.02, 16.815], [-6.628, 3.018, 16.766], [-8.958, 3.01, 18.087], [-4.303, 3.015, 18.097], [-3.144, 0.529, 18.108], [-7.799, 0.529, 18.087], [-0.814, 0.528, 18.102], [-5.472, 0.53, 18.099], [-1.974, 3.014, 19.312], [-6.638, 3.013, 19.309], [-8.964, 1.764, 20.549], [-4.308, 1.766, 20.55], [-1.977, 0.526, 20.549], [-6.636, 0.524, 20.549], [-8.964, 4.257, 20.549], [-4.306, 4.258, 20.549], [-1.974, 3.012, 21.786], [-6.638, 3.011, 21.789], [-8.958, 3.007, 23.011], [-4.303, 3.011, 23.001], [-3.144, 0.526, 22.99], [-7.8, 0.526, 23.012], [-0.814, 0.524, 22.997], [-5.473, 0.526, 23.0], [-1.972, 3.014, 24.283], [-6.629, 3.012, 24.332]]}}], "notes_on_the_results": {"notes": ["the search could add or remove atoms at the chemical potentials given, as if from a reservoir, and the interface energy includes what that gained; had the two crystals been their only source, with pure elements left over, the same cells would give 2.50 J/m², or less if those elements reacted in turn"]}, "run_times": ["structure search with the learned potential PET-MAD (160 atoms): 742 s on 16 vCPUs (Intel Xeon).", "r²SCAN relaxation in our DFT code (160 atoms): 224 s on 16 vCPUs (AMD EPYC).", "r²SCAN single point in our DFT code (160 atoms): 1,414 s on 16 vCPUs (Intel Xeon)."]}